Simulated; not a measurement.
{"step": "H in the O vacancy + H on a nearby anion → the vacancy + H₂, in a cell of charge +2", "site": "a vacancy of O", "place": "6.3 Å into the amorphous InGaZnO₄ from interface 1, amorphous InGaZnO₄ under amorphous HfO₂", "stack": "amorphous HfO₂ on amorphous InGaZnO₄", "series": ["the reactions of one O vacancy (at O65, a vacancy of O) in a stack of amorphous HfO₂ on amorphous InGaZnO₄, by the reagent", "the step H in the O vacancy + H on a nearby anion → the vacancy + H₂, in a cell of charge +2, at the O vacancy of amorphous InGaZnO₄ in a stack of amorphous HfO₂ on amorphous InGaZnO₄, by its depth at interface 1, amorphous InGaZnO₄ under amorphous HfO₂", "H in the O vacancy + H on a nearby anion → the vacancy + H₂, in a cell of charge +2, at the vacancy that O65 leaves in a stack of amorphous HfO₂ on amorphous InGa₃Zn₂O₈, and in stacks made from the same glass, by the channel's share of In among In and Ga"], "model": "The clean cell has 260 atoms and is 11.0 × 11.0 Å in the plane. It repeats 14 Å of amorphous InGaZnO₄ and 12 Å of amorphous HfO₂, with no vacuum. The periodic stack has 14 Å of amorphous InGaZnO₄ and 12 Å of amorphous HfO₂, with two abrupt interfaces and no hydrogen. Both glasses were melted and quenched together, with walls to keep their cations from mixing, on the learned potential NEP89, and then annealed on the learned potential PET-MAD, while a restraint kept the layers from polarising along the normal. This one was chosen from 8 that r²SCAN relaxed, by their energies, gaps, built-in fields and odd coordinations. r²SCAN aged it by keeping whichever of 280 local disturbances lowered it, and relaxed its atoms and its period at a fixed area. It is one model of many possible local structures.", "method": "Plane-wave PAW DFT in our DFT code, with waves that fade out about a cutoff of 510 eV and end at 561, the one k-point (¼, ¼, ¼) and 0.01 eV of Gaussian smearing. A model of springs sketched routes for this step, with its possible partners and the sides from which they meet. A learned potential followed those, and proposed 4 routes. The meta-GGA r²SCAN took a single point at each one's top, and relaxed the ends of each, with all atoms free in a fixed lattice. It ran a climbing-image nudged elastic band of five inner images on 1 of them. The screened hybrid HSE06 then relaxed that route's ends and band again. The values in the double range-separated hybrid HISS are single points on HSE06's structures. A charge's periodic images are removed by this study's own solution of Komsa and Pasquarello's model for layered dielectrics. A band edge is the bulk's in the same functional, lined up by the potential in its layer. Every functional's start, top and end were solved with a search for lower electronic states. This is one step at one site of one model, and another mechanism can be lower. The energies have no vibrations, tunnelling or temperature.", "known_errors": "Against 10 measured activation energies of H₂'s reaction with dangling bonds and of the H's loss, with zero-point terms, HSE06 was 0.35 eV off on average (16% of their size). That missed our marks, but beat predicting no change between like cases. The others' mean misses were: HISS 0.36 eV (17%), r²SCAN 0.39 eV (18%). At the Si and Ge of a channel, its barriers counted from H₂ in the gas were on average 0.33 eV too low (21%), and its energies to free an H atom 0.48 eV too high (18%). Some of the measured barriers count from H₂ dissolved in the oxide, which could move that first error by 0.1 eV (6%) either way. Those are all in Si, SiGe, SiC or SiO₂, and no other material's, passivant's or step's energy was checked. In 162 cases drawn at random, a wider search from another seed found a top over 0.1 eV lower in r²SCAN for 11, by up to 1.05 eV (65% of its barrier). In 124 cases, VASP's r²SCAN barrier on the same structures differed by 0.01 eV on average (0.9%).", "notes": ["In HSE06 and r²SCAN the end reacted as it relaxed, so it was relaxed again with Ga17–H261, Ga9–H261 and In25–H261 held apart, at about a learned potential's distance. It is no minimum, and energies that count from it depend on that distance.", "In HSE06 and r²SCAN the end's H₂ is stretched, so it is bound to the site and not free.", "In HSE06 and r²SCAN the program warned that the band's barrier is doubtful.", "In HSE06 and r²SCAN no point of the path is higher than its end, which stands for the top."], "conventions": "The reaction energy is the end's less the start's. Each is this route's own local minimum, with the reactants or the products side by side, and their lowest form can lie well under it. Atoms keep their numbers in the clean stack, but for added ones and the site's own H, which follow those, and z runs across the layers. Each near atom is given in one periodic image, so a bond may cross the cell's edge. An IAO charge is an atom's charge in our DFT code's intrinsic atomic orbitals. This thin cell's gap is wider than the bulk's, so it can hold a carrier on atoms that it would leave in a thick layer.", "bonds_in_HSE06": {"broken": ["Ga14–O236", "Ga17–H261", "O118–H262"], "formed": ["Zn56–O118", "H261–H262"]}, "barrier_eV": {"HSE06": 1.62, "HISS": 1.59, "r²SCAN": 1.56}, "reverse_barrier_eV": {"HSE06": 0.0, "HISS": 0.0, "r²SCAN": 0.0}, "reaction_energy_eV": {"HSE06": 1.62, "HISS": 1.59, "r²SCAN": 1.56}, "agreement_of_the_functionals": {"spread_of_the_barrier": "0.06 eV, or 4% of HSE06's barrier", "all_give_the_reaction_energy_one_sign": true}, "paths": {"HSE06": {"distance_along_it_angstrom": [0.0, 0.47, 0.87, 1.38, 1.84, 2.28, 2.71], "uncorrected_energy_eV": [0.0, 0.05, 0.13, 0.25, 0.65, 1.54, 1.61], "lengths_angstrom": {"Ga9–H261": [3.21, 3.13, 3.09, 3.04, 3.09, 3.1, 3.0], "Ga14–O236": [2.14, 2.22, 2.36, 2.64, 2.74, 2.78, 2.82], "Ga17–H261": [1.57, 1.58, 1.59, 1.59, 1.66, 1.89, 2.16], "In25–H261": [3.05, 3.14, 3.17, 3.2, 3.17, 3.1, 3.04], "Zn56–O118": [2.72, 2.62, 2.48, 2.38, 2.3, 2.2, 2.12], "O118–H262": [0.99, 0.97, 0.96, 0.97, 1.02, 1.49, 1.89], "H261–H262": [2.55, 2.23, 1.95, 1.68, 1.3, 0.89, 0.78]}}, "r²SCAN": {"distance_along_it_angstrom": [0.0, 0.46, 0.81, 1.28, 1.8, 2.24, 2.76], "uncorrected_energy_eV": [0.0, 0.04, 0.1, 0.19, 0.47, 1.35, 1.55], "lengths_angstrom": {"Ga9–H261": [3.12, 3.07, 3.04, 2.96, 3.01, 3.05, 3.0], "Ga14–O236": [2.14, 2.18, 2.25, 2.54, 2.73, 2.78, 2.81], "Ga17–H261": [1.57, 1.57, 1.58, 1.59, 1.61, 1.82, 2.16], "In25–H261": [3.11, 3.16, 3.2, 3.24, 3.2, 3.13, 3.04], "Zn56–O118": [2.73, 2.64, 2.5, 2.38, 2.29, 2.2, 2.11], "O118–H262": [1.0, 0.98, 0.97, 0.97, 1.0, 1.36, 1.88], "H261–H262": [2.54, 2.26, 2.02, 1.82, 1.43, 0.97, 0.79]}}}, "hydrogen's_vibrations_in_r²SCAN": {"moving_atoms_with_all_others_held": ["H261", "H262"], "harmonic_modes_per_cm": {"start": [581, 653, 835, 1221, 1870, 2959], "top": [240, 331, 504, 807, 950, 3637], "end": [240, 331, 504, 807, 950, 3637]}, "zero_point_energy_to_add_eV": {"barrier": {"H": -0.102, "D": -0.072}, "reverse_barrier": {"H": 0.0, "D": 0.0}, "reaction_energy": {"H": -0.102, "D": -0.072}}}, "electrons_in_HSE06": {"gap of amorphous InGaZnO₄, eV": 2.62, "start": {"iao_charges": {"H261": -0.18, "H262": 0.36, "Ga17": 0.85, "Ga9": 1.1, "In25": 1.22, "O118": -0.73}}, "top": {"iao_charges": {"H261": -0.04, "H262": 0.11, "Ga17": 1.09, "Ga9": 1.09, "In25": 1.23, "O118": -0.89}}, "end": {"iao_charges": {"H261": -0.04, "H262": 0.11, "Ga17": 1.09, "Ga9": 1.09, "In25": 1.23, "O118": -0.89}}}, "ends_in_HSE06": {"start": [{"atom": "H261", "bonds_angstrom": {"Ga17": 1.571}}, {"atom": "H262", "bonds_angstrom": {"O118": 0.992}}, {"atom": "Ga17", "bonds_angstrom": {"H261": 1.571, "O121": 1.832, "O122": 1.844, "O236": 1.878}, "bond_angles_degrees": [99.0, 104.8, 110.8, 111.6, 113.5, 115.5]}, {"atom": "Ga9", "bonds_angstrom": {"O132": 1.787, "O250": 1.818, "O83": 1.903, "O218": 1.908}, "bond_angles_degrees": [86.2, 90.9, 103.8, 111.4, 133.3, 133.4]}, {"atom": "In25", "bonds_angstrom": {"O240": 2.059, "O245": 2.094, "O66": 2.105, "O69": 2.152}, "bond_angles_degrees": [77.6, 104.1, 107.9, 112.0, 121.2, 123.9]}, {"atom": "O118", "bonds_angstrom": {"H262": 0.992, "Ga16": 1.883, "Ga6": 1.935}, "bond_angles_degrees": [108.0, 119.6, 126.9]}], "end": [{"atom": "H261", "bonds_angstrom": {"H262": 0.784}}, {"atom": "H262", "bonds_angstrom": {"H261": 0.784}}, {"atom": "Ga17", "bonds_angstrom": {"O121": 1.758, "O122": 1.773, "O236": 1.775}, "bond_angles_degrees": [114.1, 115.0, 123.0]}, {"atom": "Ga9", "bonds_angstrom": {"O132": 1.789, "O250": 1.822, "O83": 1.889, "O218": 1.913}, "bond_angles_degrees": [87.4, 89.6, 103.2, 111.4, 133.8, 134.4]}, {"atom": "In25", "bonds_angstrom": {"O240": 2.039, "O66": 2.092, "O245": 2.115, "O69": 2.14}, "bond_angles_degrees": [76.5, 104.7, 109.8, 111.6, 120.6, 122.7]}, {"atom": "O118", "bonds_angstrom": {"Ga16": 1.827, "Ga6": 1.887, "Zn56": 2.118}, "bond_angles_degrees": [89.3, 121.3, 122.1]}]}, "near_atoms_in_HSE06_angstrom": {"start": {"H262": [-1.2, -0.41, -0.95], "H261": [0.57, 0.56, 0.61], "O118": [-0.56, -0.96, -1.47], "Ga17": [1.95, -0.21, 0.58], "Ga16": [0.2, -2.49, -0.68], "O122": [1.87, -1.95, -0.03], "Zn56": [-2.57, -1.81, 0.15], "In25": [-0.77, 2.51, -1.3], "O236": [3.19, 0.63, -0.55], "O116": [-2.72, 0.1, -0.34], "O66": [-1.64, 2.58, 0.62], "O83": [-2.33, -1.04, 2.06], "O260": [-1.05, -3.07, 0.5], "Ga9": [-0.78, -0.88, 3.14], "O240": [-1.49, 1.24, -2.75], "Ga6": [-0.92, -0.68, -3.35], "O121": [2.88, -0.11, 2.16], "O132": [-0.59, 0.88, 3.38], "O245": [1.26, 2.83, -1.67], "Zn48": [-0.65, 2.66, 2.24], "O250": [0.84, -1.72, 3.13], "In37": [-3.52, 0.87, -2.19], "O203": [-0.7, -2.51, -3.72], "Ga4": [-3.16, 3.66, 0.18], "O220": [-3.24, 3.17, -1.6], "Ga20": [-3.17, -2.13, 3.32], "O218": [-1.53, -2.28, 4.2], "O69": [-0.78, 4.44, -2.25], "Ga5": [0.55, -3.5, 3.65], "Zn58": [-2.08, 1.32, 4.72], "Ga14": [5.01, 1.42, 0.26]}, "top, those over 0.1 Å from the start": {"H262": [0.0, 0.0, 0.0], "H261": [0.25, 0.42, 0.61], "O118": [-0.74, -1.09, -1.34], "Ga17": [2.21, -0.48, 0.42], "Ga16": [0.1, -2.62, -0.79], "O122": [1.85, -2.12, -0.12], "Zn56": [-2.39, -1.59, -0.12], "O236": [2.78, 0.63, -0.85], "O116": [-3.01, 0.29, -0.29], "Ga6": [-0.94, -0.7, -3.18], "O121": [2.84, -0.12, 2.02], "Ga20": [-3.12, -2.16, 3.21], "Ga14": [5.19, 1.54, 0.28]}, "end, those over 0.1 Å from the start": {"H262": [0.0, 0.0, 0.0], "H261": [0.25, 0.42, 0.61], "O118": [-0.74, -1.09, -1.34], "Ga17": [2.21, -0.48, 0.42], "Ga16": [0.1, -2.62, -0.79], "O122": [1.85, -2.12, -0.12], "Zn56": [-2.39, -1.59, -0.12], "O236": [2.78, 0.63, -0.85], "O116": [-3.01, 0.29, -0.29], "Ga6": [-0.94, -0.7, -3.18], "O121": [2.84, -0.12, 2.02], "Ga20": [-3.12, -2.16, 3.21], "Ga14": [5.19, 1.54, 0.28]}}, "run_times": ["r²SCAN relaxation in our DFT code (260 atoms): 120 s on 16 vCPUs (AMD EPYC).", "r²SCAN single point with a search for lower states in our DFT code, 3 runs (260 to 261 atoms): 162 to 269 s each on 32 vCPUs (AMD EPYC, Intel Xeon).", "sketches of the reaction's routes from a model of springs: 5 s on 2 vCPUs (AMD EPYC).", "searches for saddles and their ends with a learned potential, and not DFT (261 atoms): 60 s on one shared H100.", "r²SCAN single point in our DFT code, 4 runs (261 atoms): 92 to 146 s each on 16 vCPUs (Intel Xeon).", "r²SCAN relaxation of a reaction's end in our DFT code, 9 runs (261 atoms): 189 to 888 s each on 16 vCPUs (AMD EPYC, Intel Xeon).", "r²SCAN elastic band in our DFT code (261 atoms): 746 s on 32 vCPUs (Intel Xeon).", "HSE06 relaxation in our DFT code (260 atoms): 395 s on 32 vCPUs (AMD EPYC).", "HSE06 single point with a search for lower states in our DFT code (260 atoms): 70 s on one H100.", "HSE06 relaxation of a reaction's end in our DFT code, 3 runs (261 atoms): 21 to 49 s each on one H200.", "HSE06 elastic band in our DFT code (261 atoms): 73 s on one H200.", "HSE06 single point with a search for lower states in our DFT code, 2 runs (261 atoms): 59 s each on one H200.", "HISS single point with a search for lower states in our DFT code, 3 runs (260 to 261 atoms): 79 to 100 s each on one H200.", "r²SCAN displacements of hydrogen in our DFT code, 2 runs (261 atoms): 438 to 465 s each on 16 vCPUs (AMD EPYC)."]}